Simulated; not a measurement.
{"formula": "Ti2Ta4C3As3", "space_group": "C2/c", "property": "electric field gradients and quadrupole couplings", "method": {"name": "r²SCAN", "program": "dft", "known_error": "In our tests on 74 crystals, 83 quadrupole couplings of various elements lay typically 10% from the measured ones, and within 25% four times in five, though small ones can be far off."}, "notes": ["The gradients are for atoms at rest. Vzz is the tensor's principal value of largest size. A coupling is the size of eQVzz/h, for the isotope's tabulated quadrupole moment Q (Stone, IAEA, INDC(NDS)-0833, 2021). A site's number counts its element's sites in the structure's order.", "Spin–orbit coupling is left out, which can move the gradients at and beside Ta. In our tests it moved some heavy elements' by next to nothing, and Bi's in Bi₂Se₃ by over half."], "caution": "Some of these results are doubtful; see the notes after them.", "values": {"sites": {"Ti": {"Vzz_1e21_V_per_m2": -0.34, "asymmetry": 0.47, "isotope": "49Ti", "quadrupole_coupling_size_MHz": 2.03, "highest_NQR_line_MHz": 0.426}, "Ta1": {"Vzz_1e21_V_per_m2": 1.74, "asymmetry": 0.19, "isotope": "181Ta", "quadrupole_coupling_size_MHz": 134, "highest_NQR_line_MHz": 28.5}, "Ta2": {"Vzz_1e21_V_per_m2": 1.97, "asymmetry": 0.3, "isotope": "181Ta", "quadrupole_coupling_size_MHz": 151, "highest_NQR_line_MHz": 32.0}, "C1": {"Vzz_1e21_V_per_m2": 0.48, "asymmetry": 0.04}, "C2": {"Vzz_1e21_V_per_m2": -0.34, "asymmetry": 0.55}, "As1": {"Vzz_1e21_V_per_m2": -3.69, "asymmetry": 0.08, "Vzz_axis": "at 46° to its shortest bond (to Ti)", "isotope": "75As", "quadrupole_coupling_size_MHz": 27.7, "highest_NQR_line_MHz": 13.9}, "As2": {"Vzz_1e21_V_per_m2": -3.65, "asymmetry": 0.08, "Vzz_axis": "at 45° to its shortest bond (to Ti)", "isotope": "75As", "quadrupole_coupling_size_MHz": 27.5, "highest_NQR_line_MHz": 13.7}}}, "structure": {"cell": {"a": 9.882, "b": 5.71, "c": 12.228, "beta": 105.64}, "sites": [["Ti", "8f", 0.0498, 0.082, 0.9041], ["Ta", "8f", 0.1147, 0.4135, 0.0951], ["Ta", "8f", 0.2199, 0.4181, 0.405], ["C", "4c", 0.25, 0.25, 0], ["C", "8f", 0.0825, 0.2471, 0.5], ["As", "4e", 0, 0.5916, 0.25], ["As", "8f", 0.1625, 0.0792, 0.2502]], "relaxed_in": "r²SCAN", "starting_structure": "a calculated one from the Open Quantum Materials Database"}, "ground_state": {"method": "r²SCAN", "program": "dft", "energy_above_hull_meV_per_atom": 0, "magnetic_order": "none"}, "notes_on_the_results": {"notes": ["By Löwdin's projections, As1's p orbital along the axis of Vzz holds 1.32 electrons, and the two across it 1.24 each on average; As2's p orbital along the axis of Vzz holds 1.31 electrons, and the two across it 1.24 each on average. These counts move charge from anions to cations, so they compare only between sites with like neighbours, and to about 0.03 electron. In our tests an imbalance of under 0.2 electron followed the gradient poorly.", "At Ti, Ta1, Ta2, C1 and C2, a coarser mesh of k-points may change the gradient by up to a quarter, or by 0.04 × 10²¹ V/m² where it is small."]}, "run_times": {"this_property": ["r²SCAN single point with electric field gradients, 2 runs (24 atoms): 21 s (288 k-points) and 50 s (605 k-points) on 16 vCPUs (AMD EPYC).", "r²SCAN single point (24 atoms, 288 k-points): 43 s on 16 vCPUs (AMD EPYC).", "Together these used 30 vCPU-minutes."]}}